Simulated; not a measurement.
{"formula": "PdAu2F8", "space_group": "P2_1/c", "property": "vacancy", "of": {"defect": "Pd vacancy", "charge": 0}, "method": {"name": "r²SCAN supercell, relaxed in a fixed cell", "program": "dft", "known_error": "In 25 pure metals the vacancy's energy was 0.3 eV from the measured one on average and up to 1.1 eV off, and five vacancies other than O's in compounds with a gap were 0.2 to 1.1 eV too low; no alloy or metallic compound was checked, and of magnetic compounds only two oxides, whose O vacancies were 0.3 and 0.9 eV too high."}, "notes": ["Only the neutral defect was calculated, though in a crystal with a gap a charged one may cost less.", "The values leave out spin–orbit coupling.", "The remaining notes are on the crystal's structure and ground state.", "r²SCAN can choose the wrong magnetic order, or give one to a crystal that really has none."], "caution": "The crystal's structure or ground state is in some doubt; see the notes after the results.", "values": {"formation_energy_with_its_atom_put_in_its_element_eV": null, "element_as": null, "change_of_net_moment_muB": null}, "structure": {"cell": {"a": 5.193, "b": 10.935, "c": 7.656, "beta": 133.37}, "sites": [["Pd", "2a", 0, 0, 0], ["Au", "4e", 0.2522, 0.186, 0.5172], ["F", "4e", 0.0662, 0.6027, 0.2943], ["F", "4e", 0.0681, 0.1553, 0.857], ["F", "4e", 0.4424, 0.0284, 0.6785], ["F", "4e", 0.455, 0.7293, 0.182]], "relaxed_in": "r²SCAN", "starting_structure": "a measured one from the Crystallography Open Database"}, "ground_state": {"method": "r²SCAN", "program": "dft", "energy_above_hull_meV_per_atom": 0, "magnetic_order": "antiferromagnetic"}, "notes_on_the_results": {"notes": ["Its energy isn't settled. It changes the moments of atoms over 5.1 Å away by up to 0.7 μB, so the supercell has left the crystal's magnetic state. In a supercell of 88 atoms that repeats every 11.1 Å, the calculation gave 4.10 eV for the vacancy, against fcc Pd (space group Fm-3m, ferromagnetic in r²SCAN, unlike the real metal; the moments lower that metal by about 10 meV per Pd atom). The cell's net moment changed by 2.00 μB. A lone vacancy's energy in this crystal may be very different, so nothing here counts as a value. A learned potential (PET-OMat) gave DFT its first guess. Four further starting structures for DFT had a new bond between two of the vacancy's anions. Those gave no clearly lower form.", "The remaining notes are on the crystal's structure and ground state.", "Without a U, the gap in r²SCAN of a compound with moments on an open d shell can be several times too narrow."]}, "run_times": {"this_property": ["The learned potential PET-OMat, relaxations of a supercell with a vacancy (87 atoms, 1 defect position): 89 s on 16 vCPUs (AMD EPYC).", "r²SCAN relaxation in a fixed cell, 7 runs (5 k-points, spin-polarised): from 41 s (88 atoms, 5 steps) to 4.6 min (87 atoms, 17 steps) on 16 vCPUs (AMD EPYC), summing to 17 min.", "r²SCAN single point, 9 runs (spin-polarised): from 23 s (22 atoms, 80 k-points) to 1.9 min (87 atoms, 20 k-points) on 16 vCPUs, summing to 8.1 min.", "r²SCAN single point (22 atoms, 20 k-points, spin-polarised): 22 s on 4 vCPUs (AMD EPYC).", "Together these used 7.1 vCPU-hours.", "Its runs, timed or not, include those on the perfect crystal, but not any shared ones behind its element's energy."]}}